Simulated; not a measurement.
{"formula": "Zr3TiO8", "space_group": "I-42m", "property": "point defect", "of": {"defect": "Cl on O's site", "site": ["O", "8i", 0.2222, 0.2222, 0.4085]}, "method": {"name": "HSE06 supercell at one k-point, with the atoms held where r²SCAN left them after a search in PBEsol, and corrected for its size", "program": "VASP 6.6.1, with our DFT code for the band gap and the permittivities, and pydefect 0.10.1 for the correction", "known_error": "Twenty donors' levels were 0.13 eV from measured ones on average, but the eight deeper than 0.1 eV were 0.3 off and the worst 1.2."}, "notes": ["Charges from +1 to −1 were calculated, in a supercell of 60 atoms whose images lie 9.5 Å apart. There, at one mean-value k-point, away from Γ, VASP relaxed nine defect structures with PBEsol, and then, with r²SCAN, the best at each charge that the defect held. A relaxation stops, often at its first step in the second functional, once it is predicted to gain under 4 meV more in the first or 8 meV in the second, and that gain is counted. One that runs out of steps may have up to 50 meV left. The size correction (after Kumagai and Oba) uses a static permittivity of 18 to 49 by axis. Of two sites it is on the one that is lowest at a charge of +1, by 0.81 eV in PBEsol. Its other charges were started only there, and on another site its levels may differ.", "Only the nearest neighbours are listed, so longer bonds may be left out.", "In such a compound of Ti, HSE06's gap may be too wide as well as too narrow, and the levels' depths err with it.", "The remaining notes are on the crystal's structure and ground state.", "In a wide-gap oxide of Ti, V, Nb, Ta, Mo or W, the gap in r²SCAN is typically 0 to 15% below the measured edge of absorption, by our tests."], "caution": "Some of these results are doubtful; see the notes after them.", "structure": {"cell": {"a": 5.041, "c": 10.462}, "sites": [["Zr", "2a", 0, 0, 0], ["Zr", "4d", 0, 0.5, 0.25], ["Ti", "2b", 0, 0, 0.5], ["O", "8i", 0.2073, 0.2073, 0.1572], ["O", "8i", 0.2222, 0.2222, 0.4085]], "relaxed_in": "r²SCAN", "starting_structure": "a calculated one from the Materials Project"}, "values": {"host_band_gap_eV": 5.13, "stable_charges": [1, 0], "transition_levels": [{"charges": "+1/0", "above_valence_band_eV": 4.13, "below_conduction_band_eV": 1.0}]}, "ground_state": {"method": "r²SCAN", "program": "our DFT code", "energy_above_hull_meV_per_atom": 22, "magnetic_order": "none"}, "notes_on_the_results": {"notes": ["VASP then ran HSE06 on two of the defect's structures and on the perfect cell, with the atoms held. Those are the states that were stable in r²SCAN or might become so, and the hybrid hasn't tested any other charge. The valence-band top is the perfect cell's highest level, moved by r²SCAN's step from its k-point to the true top, and the gap of 5.1 eV is HSE06's by our DFT code.", "As the Fermi level rises through the gap, the defect's charge goes from +1 to 0. (+1/0) lies 4.13 eV above the valence-band top and 1.00 eV below the conduction-band bottom. No negative state was found to be stable in the gap.", "Counting from the valence-band top, the study from r²SCAN's energies, in the same gap, has (+1/0) at 4.30 eV.", "At a charge of +1, it has 1 Ti at 2.33 Å, 3 Zr at 2.54 to 2.66 Å and 6 O at 2.70 to 2.76 Å, where O had 1 Ti at 1.85 Å, 3 Zr at 2.20 to 2.44 Å and 6 O at 2.56 to 2.71 Å. At a charge of 0, with one unpaired electron and 89% of the atoms' spin on one Ti, it has 1 Ti at 2.31 Å, 3 Zr at 2.54 to 2.66 Å and 6 O at 2.69 to 2.76 Å, where O had 1 Ti at 1.85 Å, 3 Zr at 2.20 to 2.44 Å and 6 O at 2.56 to 2.71 Å.", "At a charge of −1 the extra electrons spread widely from each of the search's usual starting structures that settled in PBEsol, whose conduction band lies too low. A DX centre isn't ruled out."]}, "run_times": {"this_property": ["Our DFT code, r²SCAN single point (12 atoms, 75 k-points): 4 s on 4 vCPUs (AMD EPYC 9R45).", "Our DFT code, HSE06 single point with band energies (12 atoms, 75 k-points, bands at 6 k-points): 58 s on 16 vCPUs (AMD EPYC).", "Our DFT code, r²SCAN single point with band energies (12 atoms, 147 k-points, bands at 4 k-points): 7 s on 4 vCPUs (AMD EPYC).", "Our DFT code, r²SCAN DFPT Γ-point phonons, permittivity and Born charges with their ground state (12 atoms, 75 k-points, further k-points of its own for the field's response): 16 s on 16 vCPUs (Intel Xeon).", "pydefect, finite-size charge corrections, 9 runs: 2 to 4 s each on 4 vCPUs (AMD EPYC), summing to 26 s.", "Its runs, timed or not, include those on the perfect crystal, and the semilocal search for the defect's structures."]}}